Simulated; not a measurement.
{"formula": "Hf4Ti3Nb", "space_group": "Pmm2", "property": "plasma frequency and Fermi velocity", "method": {"name": "r²SCAN", "program": "The DFT code and BoltzTraP2 26.3.1", "known_error": "In our tests on 28 metals, its plasma frequencies missed the measured ones by 13% in the median and were mostly too high, most of all in the magnets Fe and FeSn, at 1.7 and 2.6 times the measured."}, "notes": ["BoltzTraP2 interpolated the bands from 1520 irreducible k-points. The sums over the Fermi surface are at 300 K, without spin–orbit coupling. The plasma frequency is Drude's, unscreened. All electrons are taken to have one mean free path λ, which isn't calculated. Correlations that make electrons heavier are left out."], "structure": {"cell": {"a": 3.009, "b": 4.714, "c": 11.239}, "sites": [["Hf", "1a", 0, 0, 0], ["Hf", "1b", 0, 0.5, 0.3582], ["Hf", "1c", 0.5, 0, 0.5025], ["Hf", "1d", 0.5, 0.5, 0.8521], ["Ti", "1a", 0, 0, 0.74], ["Ti", "1b", 0, 0.5, 0.6171], ["Ti", "1c", 0.5, 0, 0.2434], ["Nb", "1d", 0.5, 0.5, 0.1122]], "relaxed_in": "r²SCAN", "starting_structure": "a calculated one from the Alexandria database"}, "values": {"plasma_frequency_eV": 2.6, "rms_fermi_velocity_1e5_m_per_s": 2.44, "resistivity_times_mean_free_path_1e-16_ohm_m2": 19.3, "lowest_plasma_frequency_eV": 2.37, "highest_plasma_frequency_eV": 2.9, "resistivity_times_mean_free_path_along_best_axis_1e-16_ohm_m2": 16.3, "resistivity_times_mean_free_path_along_worst_axis_1e-16_ohm_m2": 23.6}, "ground_state": {"method": "r²SCAN", "program": "dft", "energy_above_hull_meV_per_atom": 55, "magnetic_order": "none"}, "notes_on_the_results": {"notes": ["The plasma frequency is 2.90 eV along a, 2.51 along b and 2.37 along c, with a root mean square of 2.60. On their own k-mesh, these sums have 0.87 states per eV and atom at the Fermi level.", "The resistivity times λ is 16.3 × 10⁻¹⁶ Ω m² along a, 19.3 along b and 23.6 along c, with a harmonic mean of 19.3."]}, "run_times": {"this_property": ["r²SCAN single point with band energies (8 atoms, 294 k-points, bands at 96 k-points): 28 s on 4 vCPUs (AMD EPYC).", "r²SCAN single point with band energies, 6 runs (8 atoms, 294 k-points): from 17 s (bands at 234 k-points) to 40 s (bands at 1,520 k-points) on 16 vCPUs (AMD EPYC), summing to 2.4 min.", "BoltzTraP2, band interpolation and Boltzmann transport, 4 runs (8 atoms): from 4 s (11 bands, 96 irreducible k-points) to 18 s (11 bands, 1,520 irreducible k-points) on 4 vCPUs (AMD EPYC), summing to 32 s.", "Together these used 43 vCPU-minutes."]}}